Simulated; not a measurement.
{"formula": "MgSc2Te4", "space_group": "Fd-3m", "property": "dielectric response", "method": {"name": "r²SCAN perturbation theory for the field, and r²SCAN+rVV10 finite displacements for the vibrations, at 0 K", "program": "dft", "known_error": "In our tests against measurements, in r²SCAN, electronic permittivities over 5, in transition metals' compounds, were typically 16% too high (12 crystals), and static ones under 20 in those compounds were 13% off (10, mostly measured at room temperature)."}, "notes": ["In our tests on crystals that have gaps under 1.5 eV and no Pb or Bi, the electronic permittivity was up to 40% off.", "The indices and the reflectance, at normal incidence, hold well below the gap and above the vibrations, and the polarisability is by Clausius and Mossotti's relation.", "Tensors have x along a and y in the plane of a and b, and a Born tensor is that of the atom at its site's listed position, with a row for each direction of the field.", "The listed frequencies are harmonic, at Γ and transverse, with each degenerate set given once. Stability away from Γ wasn't calculated.", "The values leave out spin–orbit coupling.", "The remaining notes are on the crystal's structure and ground state.", "Without spin–orbit coupling, a narrow gap in r²SCAN+rVV10 of a compound of Sb, Te, Hg or Tl can be too wide as well as too narrow.", "With spin–orbit coupling a gap in r²SCAN+rVV10 is usually too narrow, so it needn't be nearer the real one than the gap without."], "caution": "Some of these results are doubtful; see the notes after them.", "values": {"static_permittivity": 15.3, "electronic_permittivity": 8.34, "ionic_permittivity": 6.98, "refractive_index": 2.89, "principal_refractive_indices": [2.888, 2.888, 2.888], "birefringence": 0.0, "reflectance_below_the_gap": 0.236, "electronic_polarisability_Å3_per_formula_unit": 37.1, "static_permittivity_tensor": [[15.3, 0, 0], [0, 15.3, 0], [0, 0, 15.3]], "electronic_permittivity_tensor": [[8.34, 0, 0], [0, 8.34, 0], [0, 0, 8.34]], "born_charges_e": [{"site": "Mg", "mean": 2.48}, {"site": "Sc", "mean": 3.58, "tensor": [[3.58, 0.96, 0.96], [0.96, 3.58, 0.96], [0.96, 0.96, 3.58]]}, {"site": "Te", "mean": -2.41}], "infrared_active_frequencies_cm-1": [57, 174, 235, 258], "permittivity_that_each_adds": [0.29, 5.09, 1.44, 0.16], "other_optical_frequencies_cm-1": [51, 73, 87, 91, 94, 117, 130, 155, 173, 174, 250, 255], "highest_polar_longitudinal_frequency_cm-1": 276}, "structure": {"origin_choice": 2, "cell": {"a": 12.054}, "sites": [["Mg", "8a", 0.125, 0.125, 0.125], ["Sc", "16d", 0.5, 0.5, 0.5], ["Te", "32e", 0.2573, 0.2573, 0.2573]], "relaxed_in": "r²SCAN+rVV10", "starting_structure": "a calculated one, made by putting other elements into a structure from the Materials Project or the Crystallography Open Database and relaxing it with the learned potential PET-OMat"}, "ground_state": {"method": "r²SCAN+rVV10", "program": "dft", "energy_above_hull_meV_per_atom": 8, "magnetic_order": "none"}, "notes_on_the_results": {"notes": ["The least direct gap is only 0.74 eV in r²SCAN+rVV10, whose gaps are usually too narrow, so the electronic permittivity and the figures that grow with it may be too large. In our tests r²SCAN's ε∞ was 7% above measurement in GaAs, but 29% in Cu₂O, whose band edge has d states.", "Of the 6.98 that the ions add to the mean permittivity, 5.09 comes from the vibration at 174 cm⁻¹ (kinetic energy 85% Sc and 14% Te) and 1.44 from that at 235 cm⁻¹ (41% Mg, 34% Sc and 25% Te). The lowest vibration that adds 0.1 or more is at 57 cm⁻¹ (79% Te and 12% Sc), and adds 0.29. The polar vibrations' mean frequency, weighted by what each adds and taken over inverse squares, is 156 cm⁻¹.", "The lowest optical vibration's kinetic energy is 83% Te and 17% Sc, and the highest one's 55% Sc and 45% Mg.", "The structure's symmetry forbids piezoelectricity."]}, "run_times": {"this_property": ["r²SCAN+rVV10 finite-difference Γ-point phonons with their ground state (14 atoms, 5×5×5 k-mesh): 67 s on 16 vCPUs (AMD EPYC).", "r²SCAN DFPT permittivity and Born charges with their ground state (14 atoms, 5×5×5 k-mesh, further k-points of its own for the field's response): 1.9 min on 4 vCPUs (AMD EPYC).", "Together these used 26 vCPU-minutes."]}}